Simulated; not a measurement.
{"formula": "NiPd2Se4", "space_group": "C2/m", "property": "plasma frequency and Fermi velocity", "method": {"name": "r²SCAN", "program": "The DFT code and BoltzTraP2 26.3.1", "known_error": "In our tests on 28 metals, its plasma frequencies missed the measured ones by 13% in the median and were mostly too high, most of all in the magnets Fe and FeSn, at 1.7 and 2.6 times the measured."}, "notes": ["BoltzTraP2 interpolated the bands from 3349 irreducible k-points. The sums over the Fermi surface are at 300 K, without spin–orbit coupling. The plasma frequency is Drude's, unscreened. All electrons are taken to have one mean free path λ, which isn't calculated. Correlations that make electrons heavier are left out."], "caution": "The crystal's structure or ground state is in some doubt; see the notes after the results.", "structure": {"cell": {"a": 12.374, "b": 3.776, "c": 6.389, "beta": 120.41}, "sites": [["Ni", "2a", 0, 0, 0], ["Pd", "4i", 0.2637, 0, 0.2831], ["Se", "4i", 0.1073, 0, 0.4392], ["Se", "4i", 0.3713, 0, 0.0237]], "relaxed_in": "r²SCAN", "starting_structure": "a calculated one from the Alexandria database"}, "values": {"plasma_frequency_eV": 3.88, "rms_fermi_velocity_1e5_m_per_s": 4.75, "resistivity_times_mean_free_path_1e-16_ohm_m2": 16.7, "lowest_plasma_frequency_eV": 3.39, "highest_plasma_frequency_eV": 4.67, "resistivity_times_mean_free_path_along_best_axis_1e-16_ohm_m2": 12.0, "resistivity_times_mean_free_path_along_worst_axis_1e-16_ohm_m2": 21.0}, "ground_state": {"method": "r²SCAN", "program": "dft", "energy_above_hull_meV_per_atom": 69, "magnetic_order": "none", "kind_of_order_is_decided_in_this_method": false}, "notes_on_the_results": {"notes": ["The plasma frequency is 4.67 eV at 13° from a, 3.44 at 13° from the normal to the ab plane and 3.39 along b, with a root mean square of 3.88. On their own k-mesh, these sums have 0.47 states per eV and atom at the Fermi level.", "The resistivity times λ is 12.0 × 10⁻¹⁶ Ω m² at 12° from a, 20.6 at 12° from the normal to the ab plane and 21.0 along b, with a harmonic mean of 16.7.", "The remaining notes are on the crystal's structure and ground state.", "Another structure of this formula, one from Alexandria in space group Imma, lies 42 meV per atom below the crystal.", "The magnetic order is undecided, since the lowest states are too close to rank with confidence."]}, "run_times": {"this_property": ["r²SCAN single point with band energies, 9 runs (7 atoms, 384 k-points): from 11 s (bands at 180 k-points) to 33 s (bands at 1,116 k-points) on 16 vCPUs, summing to 2.7 min.", "BoltzTraP2, band interpolation and Boltzmann transport, 3 runs (7 atoms, 6 bands): from 3 s (180 irreducible k-points) to 9 s (1,241 irreducible k-points) on 4 vCPUs (AMD EPYC), summing to 17 s.", "BoltzTraP2, band interpolation and Boltzmann transport (7 atoms, 6 bands, 3,349 irreducible k-points): 38 s on 32 vCPUs (AMD EPYC).", "Together these used 65 vCPU-minutes."]}}